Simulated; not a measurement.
{"formula": "LaS", "space_group": "Fm-3m", "property": "the elastic constants, and the bulk, shear and Young's moduli", "method": {"name": "small strains, starting from the crystal as relaxed in rVV10", "program": "VASP 6.6.1", "run_in": "rVV10", "as_run": ["VASP strained the relaxed crystal, in rVV10."], "in_general": "The cell is strained slightly along each independent direction, its atoms are relaxed, and the elastic constants are read from the stresses, in the ground state's own method and magnetic order. The moduli are Hill's means for a dense polycrystal at 0 K. They say how a perfect crystal gives at first, and nothing of when it yields or breaks. Our DFT code, VASP or ABINIT gives the forces and stresses, and our own scripts fit the constants to them. Outside our DFT code they also relax the atoms, and they correct VASP's stress for its cutoff."}, "notes": ["VASP strained the relaxed crystal, in rVV10."], "caution": "Some of these results are doubtful; see the notes after them.", "structure": {"cell": {"a": 5.926}, "sites": [["La", "4a", 0, 0, 0], ["S", "4b", 0.5, 0.5, 0.5]], "relaxed_in": "rVV10", "starting_structure": "a measured one from the Crystallography Open Database"}, "values": {"bulk_modulus_in_GPa": 81, "shear_modulus_in_GPa": 39, "Young's_modulus_in_GPa": 101}, "notes_on_the_results": {"notes": ["Elastic constants in GPa (atoms relaxed under strains of about 2%): C₁₁ = 193, C₁₂ = 24.7, C₄₄ = 22.0.", "A polycrystal, by Hill's mean: bulk modulus 80.7 GPa, shear modulus 39.0 GPa, Young's modulus 101 GPa, Poisson's ratio 0.29. The crystal is so anisotropic that the mean is only a rough guide, since Reuss's and Voigt's bounds put the shear modulus between 31.3 and 46.8 GPa."]}, "run_times": {"this_calculation": ["The learned potential PET-OMat, finite-difference Hessian to precondition DFT's relaxation, 2 runs (2 atoms): 1 s each on 4 vCPUs (AMD EPYC).", "VASP, rVV10 relaxation in a fixed cell for the elastic constants, 2 runs (2 atoms, 20×20×20 k-mesh, 1 step): 2.0 to 2.4 min each on 16 vCPUs.", "Together these used 71 vCPU-minutes."]}}